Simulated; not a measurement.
{"property": "how strain changes a hop's barrier", "host": "wurtzite AlN", "formula": "AlN", "defect": "an interstitial Cr", "symbol": "Cr_i", "method": "Plane-wave PAW DFT, in a supercell of 160 sites with one k-point away from Γ, Gaussian smearing of 0.01 eV and no symmetry, at 0 K and without vibrations, dispersion or spin–orbit coupling. The starts are the lowest form and the highest saddle of the lowest path for long-range travel that a search with elastic bands had found in r²SCAN, without strain and with an older build. r²SCAN relaxed the atoms to 0.005 eV/Å without strain, and to 0.01 at each strain of the series. The saddle, to twice those forces, came from a minimum-mode search that tested its curvature and order once but not its ends, and was mostly followed by relaxations across that mode and our own Newton steps along it. HSE06 and PBEsol each moved the atoms again, without strain. Each method has its own lattice and elastic constants, and its cutoff's middle is 570 eV in r²SCAN, 510 eV in HSE06 and 510 eV in PBEsol. Each relaxed cell was searched for lower electronic states, with an open shell's net spin held. A strained one starts from the unstrained structure and magnetic order, so another form may come lower under strain. Dipoles come from the stress less the perfect supercell's, averaged over the defect's own symmetry.", "known_error": "This kind missed its check against measurements. The main methods missed five measured migration volumes, all small, by 93% of their mean size on average. Only one was in a host with a gap, germanium, where r²SCAN has the right sign but over twice the size. No saddle's anisotropy was checked. A migration volume can depend on the supercell's size, mostly in oxides and Ge. In r²SCAN a larger supercell changed 13 of 77 migration volumes by over 10% and 0.5 Å³, with a median of 19% among those. Ten of them were among the 32 in oxides, and two among the five in Ge.", "definitions": "Strain and stress are positive in tension. The conventional cell's a lies along x and its b in the plane of x and y, and tensors are listed as xx, yy, zz, yz, xz and xy. The elastic dipole is minus the formation energy's slope in the strain, with the atoms' chemical potentials fixed. The relaxation volume is that energy's slope in the pressure, where 1 Å³ is 6.24 meV/GPa. It's the crystal's change of volume at a fixed number of sites. An atom's listed neighbours are only its nearest, and may leave out bonds that are over about a tenth longer. The barrier is the saddle's energy over the lowest form's, which needn't lie beside it, and leaves out the defect's formation. The migration dipole is the saddle's less the mean over the lowest form's orientations, and a positive migration volume means that pressure raises the barrier. Under biaxial strain the crystal is a film on the named plane with a free face, and under uniaxial stress a bar along the named direction with free sides, both by linear elasticity. Slopes are for the printed orientation under each equivalent plane or direction. The series takes at each sign the one that lowers the energy most, as if the defect could turn, and does so for the form and the saddle separately, so it gives the easiest copy of this hop, which needn't be enough for long-range travel. The barrier's slopes hold only while a strain splits the lowest form's orientations by less than kT.", "notes": ["By the search, a change of spin on the way could lower the barrier.", "This charge needn't be the stable one at a given Fermi level.", "Without strain, one such path runs only within one plane, or any equivalent one, and the search found none as low that spreads further.", "All the methods share a supercell and k-point that needn't have the host's symmetry. Where an unpaired electron has nearly equal orbitals to choose from, that can pick one or turn the dipole.", "In r²SCAN the search for lower electronic states lowered the saddle by 1.07 eV, and the values are for that lower state.", "At a biaxial strain of -2% in r²SCAN, the saddle may have changed its form, as an atom moved 0.36 Å."], "host_crystal": {"space_group": "P6_3mc", "a_b_c_Å": {"r²SCAN": [3.107, 3.107, 4.979], "HSE06": [3.105, 3.105, 4.968], "PBEsol": [3.113, 3.113, 4.982]}, "volume_per_atom_Å3": {"r²SCAN": 10.41, "HSE06": 10.37, "PBEsol": 10.45}, "bulk_modulus_GPa": {"r²SCAN": 210, "HSE06": 212, "PBEsol": 200}, "elastic_constants_in_r²SCAN_GPa": {"C11": 407, "C12": 137, "C13": 105, "C33": 383, "C44": 123, "C66": 135}, "band_gap_eV": {"r²SCAN": 4.91, "HSE06": 5.62, "PBEsol": 4.11}, "gap_under_pressure_meV_per_GPa": {"r²SCAN": 42.1, "HSE06": 43.7, "PBEsol": 41.2}}, "lowest_form": {"charge": 0, "net_spin_μB": 0, "structure_in_r²SCAN": {"point_group_within_0.1_Å": "3m", "in_words": "One Cr lies between the sites, with 3 N at 2.14 Å, 3 Al at 2.22 Å, 3 N at 2.30 Å and 3 Al at 2.38 Å.", "nearest_atoms_Å": ["Cr 0.00 0.00 0.00", "N 1.66 -0.96 0.94", "N 0.00 1.92 0.94", "N -1.66 -0.96 0.94", "Al 1.72 -1.00 -0.98", "Al 0.00 1.99 -0.98", "Al -1.72 -1.00 -0.98", "N -1.54 0.89 -1.45", "N 1.54 0.89 -1.45", "N 0.00 -1.78 -1.46", "Al -1.53 0.88 1.59", "Al 1.53 0.88 1.59", "Al 0.00 -1.77 1.60"]}, "Bader_charges_and_volumes_in_r²SCAN": "Cr -0.05 e and 11.4 Å³; the perfect host's Al +2.50 e and 3.7 Å³; the perfect host's N -2.50 e and 17.1 Å³", "elastic_dipole_eV": {"r²SCAN": [14.9, 14.9, 4.0, 0.0, 0.0, 0.0], "HSE06": [14.5, 14.5, 3.3, 0.0, 0.0, 0.0], "PBEsol": [13.3, 13.3, 2.6, 0.0, 0.0, 0.0]}, "relaxation_volume_Å3": {"r²SCAN": 8.3, "HSE06": 7.8, "PBEsol": 7.4}}, "saddle": {"charge": 0, "net_spin_μB": 4, "structure_in_r²SCAN": {"point_group_within_0.04_Å": "1", "in_words": "One Cr lies between the sites, with 2 N at 1.90 to 2.00 Å, 2 Al at 2.18 to 2.19 Å and 2 Al at 2.59 to 2.62 Å. One Al lies between the sites, with 2 N at 1.86 Å, 2 N at 2.13 to 2.16 Å, 1 Cr at 2.18 Å and 2 Al at 2.59 to 2.60 Å. A site of Al, which in the perfect crystal has 4 neighbours at a mean 1.89 Å, is empty, with 3 N at 2.01 to 2.15 Å and 1 N at 2.71 Å from its middle. The host's other largest moves are N by 0.82 Å, Al by 0.46 Å, N by 0.31 Å and N by 0.31 Å. The largest moments, in μB, are 3.14 on Cr and 0.10 on N.", "nearest_atoms_Å": ["Al 0.41 0.23 -0.89", "Cr -0.60 -0.33 0.95", "N 0.23 2.08 -0.88", "N 1.93 -0.85 -0.88", "N 0.11 0.06 2.66", "N -1.43 -0.83 -0.80", "N 0.23 0.12 -3.04", "Al -1.58 -0.92 2.82", "Al -2.94 0.11 -0.09", "Al 1.88 -0.87 -2.73", "Al 0.20 2.06 -2.72", "Al -1.37 -2.61 -0.09", "N -1.49 -0.86 4.61"]}, "Bader_charges_and_volumes_in_r²SCAN": "Cr +0.00 e and 14.5 Å³; Al +2.40 e and 3.8 Å³", "elastic_dipole_eV": {"r²SCAN": [21.1, 18.5, 28.4, -2.4, -4.2, 2.1], "HSE06": [21.4, 18.5, 28.4, -2.4, -4.4, 2.3], "PBEsol": [19.3, 17.0, 25.9, -2.1, -3.8, 1.8]}, "relaxation_volume_Å3": {"r²SCAN": 17.6, "HSE06": 17.5, "PBEsol": 16.9}}, "hop": {"largest_moves_between_its_ends": "Cr by (1.6, -2.7, 0.0) Å", "barrier_eV": {"r²SCAN": 1.02, "HSE06": 0.94, "PBEsol": 1.49}, "migration_dipole_eV": {"r²SCAN": [6.3, 3.6, 24.3, -2.4, -4.2, 2.1], "HSE06": [6.9, 4.0, 25.1, -2.4, -4.4, 2.3], "PBEsol": [6.0, 3.7, 23.4, -2.1, -3.8, 1.8]}, "migration_volume_Å3": {"r²SCAN": 9.3, "HSE06": 9.7, "PBEsol": 9.5}, "slopes_of_the_barrier": {"meV_per_%_of_biaxial_strain": {"(0 0 1)": {"r²SCAN": 36, "HSE06": 35, "PBEsol": 45}}, "meV_per_%_of_strain_under_uniaxial_stress": {"[1 0 0]": {"r²SCAN": -4, "HSE06": -6, "PBEsol": 1}, "[1 1 0]": {"r²SCAN": -2, "HSE06": -4, "PBEsol": 3}, "[0 1 0]": {"r²SCAN": 45, "HSE06": 48, "PBEsol": 44}}}, "classical_rates_with_an_assumed_prefactor_of_1e13_per_s": {"at_400_°C": {"log10_of_hops_per_s": {"r²SCAN": 5.4, "HSE06": 6.0, "PBEsol": 1.8}, "factor_at_1_GPa_of_pressure": {"r²SCAN": 0.37, "HSE06": 0.35, "PBEsol": 0.36}, "range_of_the_methods_in_decades": 4.2}, "at_1000_°C": {"log10_of_hops_per_s": {"r²SCAN": 9.0, "HSE06": 9.3, "PBEsol": 7.1}, "factor_at_1_GPa_of_pressure": {"r²SCAN": 0.59, "HSE06": 0.58, "PBEsol": 0.58}, "range_of_the_methods_in_decades": 2.2}}}, "agreement_of_the_methods": "Each of the defect's volumes and slopes has 3 methods. Of the 5 that aren't close to zero, they agree on every sign, and their range is a median 9% of the largest size.", "series_in_r²SCAN": {"hydrostatic_pressure": {"volume_change_%": [-1.5, 0.0, 1.5], "pressure_GPa": [3.24, 0.0, -3.05], "lowest_form": {"change_in_formation_energy_meV": [165, 0, -159], "mean_distance_from_Cr_to_its_6_nearest_N_Å": [2.207, 2.219, 2.231]}, "saddle": {"change_in_formation_energy_meV": [348, 0, -343], "mean_distance_from_Cr_to_its_2_nearest_N_Å": [1.942, 1.949, 1.955]}, "barrier_eV": [1.203, 1.02, 0.837]}, "biaxial_strain_on_(0 0 1)": {"strain_%": [-2.0, -1.0, 0.0, 1.0, 2.0], "stress_GPa": [-10.58, -5.08, 0.0, 4.68, 8.97], "volume_change_per_unit_strain": 1.45, "lowest_form": {"change_in_formation_energy_meV": [568, 280, 0, -271, -534], "mean_distance_from_Cr_to_its_6_nearest_N_Å": [2.197, 2.208, 2.219, 2.23, 2.241]}, "saddle": {"change_in_formation_energy_meV": [421, 219, 0, -260, -566], "mean_distance_from_Cr_to_its_2_nearest_N_Å": [1.958, 1.95, 1.949, 1.948, 1.952]}, "barrier_eV": [0.873, 0.96, 1.02, 1.032, 0.989]}, "uniaxial_stress_along_[1 0 0]_unless_another_is_named": {"strain_%": [-1.0, 0.0, 1.0], "stress_GPa": [-3.56, 0.0, 3.39], "volume_change_per_unit_strain": 0.52, "lowest_form": {"change_in_formation_energy_meV": [100, 0, -98], "mean_distance_from_Cr_to_its_6_nearest_N_Å": [2.215, 2.219, 2.223]}, "saddle": {"direction": ["[0 1 0]", null, "[1 0 0]"], "change_in_formation_energy_meV": [47, 0, -109], "mean_distance_from_Cr_to_its_2_nearest_N_Å": [1.949, 1.949, 1.948]}, "barrier_eV": [0.967, 1.02, 1.009]}}, "run_times": ["r²SCAN relaxation and search for lower states of the perfect supercell, in the DFT code (160 atoms): 79 s on 8 vCPUs (AMD EPYC).", "r²SCAN relaxation and search for lower states, in the DFT code (161 atoms): 358 s on 8 vCPUs (AMD EPYC).", "r²SCAN relaxations and searches for lower states under strain of the perfect supercell, in the DFT code, 4 runs (160 atoms): 119 to 241 s each on 8 vCPUs (AMD EPYC).", "r²SCAN relaxations and searches for lower states under strain, in the DFT code (161 atoms): 1,624 s on 8 vCPUs (AMD EPYC).", "r²SCAN saddle search and search for lower states, in the DFT code (161 atoms): 1,360 s on 8 vCPUs (AMD EPYC).", "r²SCAN saddle searches and searches for lower states under strain, in the DFT code (161 atoms): 2,435 s on 8 vCPUs (AMD EPYC).", "HSE06 relaxation and search for lower states of the perfect supercell, in the DFT code (160 atoms): 27 s on one H200.", "HSE06 relaxation and search for lower states, in the DFT code (161 atoms): 3,449 s on 8 vCPUs (Intel Xeon).", "HSE06 saddle search and search for lower states, in the DFT code (161 atoms): 1,840 s on 8 vCPUs (Intel Xeon).", "PBEsol relaxation and search for lower states of the perfect supercell, in the DFT code (160 atoms): 36 s on 8 vCPUs (AMD EPYC).", "PBEsol relaxation and search for lower states, in the DFT code (161 atoms): 141 s on 8 vCPUs (Intel Xeon).", "PBEsol saddle search and search for lower states, in the DFT code (161 atoms): 174 s on 8 vCPUs (Intel Xeon)."]}